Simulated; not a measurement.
{"property": "migration barrier, by several methods", "host": "HfZrO4", "host_structure": "ordered ferroelectric", "defect": "interstitial In", "charge": 3, "unpaired_electrons": 0, "definition": "The highest point of the lowest path that was found on which the guest can travel without end in at least one direction, counted from the defect's lowest form (a form is a relaxed local minimum), at a fixed charge and spin. As for diffusion in equilibrium, the path needn't pass through that form, though a guest that starts there has to get out of it first. The guest may take a host atom's site while that atom stays beside it (within 3.3 Å for the lowest form, unless the path has a lower one, and about 4.7 Å on the way, or 0.3 Å more in the larger cell). It leaves out the energy to form the defect, and any trapping at others. That path is r²SCAN's, for travel along [1 0 0]. A rough first look in r²SCAN tried the charges +3 and +1. This one was taken as the lowest of those over part of the gap. It needn't be the stable one at a given Fermi level.", "in_every_method": "The structures are r²SCAN's, in fixed supercells on the host's r²SCAN lattice, and the other methods' values are at those. A method shares the doubts of those that it builds on. There is no zero-point, thermal or spin–orbit term, and the two functionals have no added dispersion term. The values are for supercells with no spin polarisation, and a state with opposite moments on two parts of the defect can be lower. A charged cell has a uniform background, and no correction, which would nearly cancel in a barrier.", "check_against_measurements": "The only measured barriers of interstitials in oxides were of H, Li and He in TiO₂, SnO₂ and In₂O₃. The methods agreed far better with each other than with those. The search can miss a lower form or path, which no later method would mend, and a measured barrier can include trapping or be along a harder direction.", "methods": [{"method": "r²SCAN", "program": "dft", "how": "Plane-wave PAW DFT, on the host's r²SCAN lattice, with the supercell fixed and all atoms free. Forms were relaxed from many starts and joined by climbing-image elastic bands, in r²SCAN at 420 eV, in 96 sites with one mean-value k-point. The search then went on from its low forms and hops in 240 sites with the Γ point. In all it took 178 relaxations and 140 bands in r²SCAN. r²SCAN's barrier is from single points on the deciding structures, at 520 eV with one mean-value k-point. Those runs were made earlier, and aren't among the times below.", "known_error": "It missed 5 measured barriers in oxides by 0.42 eV on average (at worst 1.16 too low).", "doubts": ["Some of these results are doubtful; see the notes after them."], "barrier_eV": 2.2, "notes_on_the_results": {"doubts": ["r²SCAN's barrier changed by +0.40 eV from the smaller supercell to the larger, so it may not be converged in the cell's size."]}}, {"method": "HSE06", "program": "dft", "how": "r²SCAN's value, plus the change from r²SCAN to HSE06 in self-consistent single points, in 96 sites at 520 eV with one mean-value k-point.", "known_error": "It missed 5 measured barriers in oxides by 0.44 eV on average (at worst 1.17 too low).", "doubts": ["Some of these results are doubtful; see the notes after them."], "barrier_eV": 2.29, "notes_on_the_results": {"doubts": ["r²SCAN's value in the smaller cell, where this and the later corrections are taken, differs from the larger cell's by 0.41 eV."]}}, {"method": "RPA+ on r²SCAN's orbitals", "program": "dft", "how": "r²SCAN's value, plus the change from r²SCAN to exact exchange with random-phase correlation and a local short-range correction, evaluated once on r²SCAN's orbitals. That is for the whole cell of 96 sites at 500 eV, without the cores' correlation, at the one k-point (½, ½, 0).", "known_error": "It missed 5 measured barriers in oxides by 0.47 eV on average (at worst 1.16 too low). Another k-point moved its change by up to 0.24 eV in a test with a small gap, and by 0.03 or less in four others.", "barrier_eV": 2.2, "each_run_with_its_scf": ["41.8 minutes on 32 vCPUs, with 31 GiB", "48.4 minutes on 32 vCPUs, with 31 GiB"]}, {"method": "RPA+ on HSE06's orbitals", "program": "dft", "how": "HSE06's value, plus the change from HSE06 to exact exchange with random-phase correlation and a local short-range correction, evaluated once on HSE06's orbitals. That is for the whole cell of 96 sites at 500 eV, without the cores' correlation, at the one k-point (½, ½, 0).", "known_error": "It missed 5 measured barriers in oxides by 0.47 eV on average (at worst 1.16 too low). Other k-points moved its change by up to 0.05 eV in five hops in Si and Ge.", "barrier_eV": 2.24, "each_run_with_its_scf": ["45.2 minutes on 60 vCPUs, with 46 GiB", "32.9 minutes on 60 vCPUs, with 46 GiB"]}, {"method": "CCSD(T) embedded in RPA+", "program": "dft", "how": "The value in RPA+ on HSE06's orbitals, plus the change when coupled cluster with singles, doubles and perturbative triples replaces it for 66 electrons on and around 1 In and 7 O, in the same cell and at the same k-point. It keeps about 8 to 11 virtual natural orbitals for each occupied one, with an MP2 correction for more. The rest of the crystal stays in RPA+.", "known_error": "It missed 5 measured barriers in oxides by 0.46 eV on average (at worst 1.13 too low). A larger region or more virtual orbitals moved it by up to 0.03 eV in five simple closed-shell hops.", "barrier_eV": 2.29, "each_run_with_its_scf_and_rpa": ["101.8 minutes on 60 vCPUs, with 54 GiB", "134.1 minutes on 60 vCPUs, with 55 GiB"]}], "warnings_in_those_runs": {"correlation_precision": "With these settings, the correlated method runs partly below double precision."}, "structures": {"about": "r²SCAN's places in the smaller cell, in Å, of the atoms near the change, at the minimum and then at the saddle, where like atoms are paired by nearness. The saddle needn't lie beside the minimum, so the arrows needn't show a single hop, and an atom's periodic image may be nearer to the guest than the place that is shown. A star marks CCSD(T)'s region.", "unit_cell_ang": [[5.079, 0.0, 0.0], [0.0, 5.051, 0.0], [-0.016, 0.0, 5.266]], "supercell_ang": [[0.032, 0.0, -10.531], [0.016, -10.103, -5.266], [-10.141, 0.0, -5.266]], "atoms": ["In* 0.00 0.00 0.00 → 1.22 -0.04 0.58", "O* 0.84 -1.42 1.27 → 0.73 -1.77 1.45", "O* 1.50 1.50 -0.07 → 1.87 1.65 -0.29", "O* -1.06 0.98 -1.46 → -1.03 0.85 -1.39", "O* -0.80 1.42 1.32 → -0.61 1.34 1.18", "O* -1.59 -1.33 0.30 → -1.51 -1.20 0.60", "O* 0.98 -1.23 -1.40 → 0.97 -1.09 -1.28", "O* 1.74 0.85 2.71 → 1.69 0.77 2.48", "O 3.54 -1.28 0.44 → 3.36 -1.11 0.30", "Hf -0.05 -0.18 2.74 → -0.55 -0.34 2.52", "Zr 2.74 0.04 -0.93 → 2.82 0.04 -1.52", "Hf -0.25 2.75 -0.61 → -0.22 2.53 -0.61", "Hf -0.19 -2.78 -0.54 → -0.24 -2.63 -0.43", "O -1.48 -1.53 -2.20 → -1.47 -1.67 -2.04", "Zr -2.91 -0.26 -0.99 → -2.75 -0.29 -0.90", "Zr 2.30 2.52 1.74 → 2.36 2.61 1.75", "Hf -0.19 -0.19 -3.18 → -0.24 -0.23 -3.06", "O 1.66 0.83 -2.64 → 1.59 0.86 -2.85"]}, "run_times": ["r²SCAN single point, in the DFT code, 2 runs (97 atoms): 19 s each on 16 vCPUs (AMD EPYC).", "HSE06 single point, in the DFT code, 2 runs (97 atoms): 75 to 76 s each on 16 vCPUs (AMD EPYC).", "RPA+ single point on r²SCAN's orbitals, in the DFT code, 2 runs (97 atoms): 2,509 to 2,905 s each on 32 vCPUs (AMD EPYC).", "RPA+ single point on HSE06's orbitals, in the DFT code, 2 runs (97 atoms): 1,975 to 2,715 s each on 60 vCPUs (AMD EPYC, Intel Xeon).", "CCSD(T) within RPA+ single point on HSE06's orbitals, in the DFT code, 2 runs (97 atoms): 6,109 to 8,047 s each on 60 vCPUs (Intel Xeon)."]}